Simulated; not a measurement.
{"formula": "Ca2Cu2Al", "space_group": "C2/c", "property": "orbital make-up of the electronic states", "method": {"name": "r²SCAN, with Löwdin's projections of the states", "program": "our DFT code", "known_error": "In our tests on 61 crystals, our DFT code and VASP agreed within 0.05 eV on a centre and 1 point on a share nine times in ten, but another choice of orbitals often changes a share by 10 to 60% of itself, and typically moves a centre by 0.1 eV, or by 0.3 for an early metal's d and 0.7 for a metal's p."}, "notes": ["Our DFT code projects the states on free atoms' orbitals, made orthogonal by Löwdin's method, and our own script averages over energy, so counts and shares are approximate.", "A shell's centre is the mean energy of the middle 80% of its filled states, over all its element's atoms, and its marks are the means around their 10% and 90% points. Its count includes its share of the bonds, so a formally empty shell has one too.", "Energies are from the Fermi level, and states are counted down to −12 eV, or −17 for Al 3p. A shell may have gaps between its marks, so its centre is a mean and needn't be a level. Weight in a distant band can pull a mark far out, and the centre too.", "Densities of states are of both spins, and are converged to about 5%, except beside narrow peaks and in dips. Those at the Fermi level are averaged over about 0.1 eV, so beside a steep edge they take in its tail.", "The rest of the states lies in shells that aren't named, such as most elements' outer s, or in no orbital, as between the atoms. Most metals' empty p shells aren't projected on, so their neighbours' counts and shares take in part of that weight.", "The empty d shell of Ca is projected on for the shares, and not for the counts.", "The d shell of Ca is wide enough to take in part of the neighbours' states, so its weight at the Fermi level can be too high."], "caution": "The crystal's structure or ground state is in some doubt; see the notes after the results.", "values": {"filled_shells": {"Cu 3d": {"electrons_per_atom": 9.8, "centre_eV": -3.11, "lower_mark_eV": -3.6, "upper_mark_eV": -2.6}, "Al 3p": {"electrons_per_atom": 3.3, "centre_eV": -1.97, "lower_mark_eV": -4.5, "upper_mark_eV": -0.2}}, "states_at_the_fermi_level_per_eV_per_atom": 0.63, "mean_states_per_eV_per_atom_in_ranges_from_the_fermi_level": {"−1.5 to 0 eV": 0.47, "−0.3 to 0 eV": 0.61, "0 to 0.3 eV": 0.47, "0 to 1.5 eV": 0.55}, "shares_at_the_fermi_level_percent": {"Al 3p": 36, "Ca 3d": 34, "Cu 3d": 8, "the rest": 22}, "states_at_the_fermi_level_per_eV_per_atom_of_its_element": {"Ca 3d": 0.54, "Cu 3d": 0.13, "Al 3p": 1.13}}, "structure": {"cell": {"a": 9.628, "b": 5.681, "c": 7.881, "beta": 102.23}, "sites": [["Ca", "8f", 0.1511, 0.1306, 0.1516], ["Cu", "8f", 0.1295, 0.3668, 0.5006], ["Al", "4e", 0, 0.6232, 0.25]], "relaxed_in": "r²SCAN", "starting_structure": "a calculated one from the Alexandria database"}, "ground_state": {"method": "r²SCAN", "program": "our DFT code", "energy_above_hull_meV_per_atom": 8, "magnetic_order": "none"}, "notes_on_the_results": {"notes": ["Within 1.5 eV of the Fermi level the density of states, per eV and atom and averaged over about 0.1 eV, is highest (0.89) at the upper end of that range. Within 1.5 eV of the Fermi level it is lowest (0.38) at +0.80 eV.", "The remaining notes are on the crystal's structure and ground state.", "Another structure of this formula, one built by analogy with a form of Ca₂Cu₂Ga, in space group Immm, lies 8 meV per atom below the crystal."]}, "run_times": {"this_property": ["Our DFT code, r²SCAN single point with density of states, 2 runs (10 atoms, 245 k-points, 1,764-point k-mesh for the density of states): 29 to 35 s each on 16 vCPUs (AMD EPYC).", "Of these, the runs added for the analysis of the shells (methods run: r²SCAN) used 9.3 vCPU-minutes.", "Of these, the runs added for the analysis of the Fermi level (methods run: r²SCAN) used 7.7 vCPU-minutes.", "A calculation may also rest on runs that weren't added for it."]}}